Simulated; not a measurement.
{"formula": "FeZrCl6", "space_group": "C2/c", "property": "magnetic ground state among collinear orders", "method": {"name": "r²SCAN+U+rVV10 (U = 2.5 eV on Fe)", "program": "dft", "known_error": "On oxides and halides with a U in our tests, it told rightly whether a magnet has a net moment or is an antiferromagnet in 158 of 184, missed measured ordered moments by 0.3 μB on average, and gave an order to 10 of 11 that really have none. Its competing phases and elements may have used one too. Put on one zero, their energies agreed within 0.13 meV per atom in nine of ten, but about one magnetic run in fifty ended in another state."}, "notes": ["The moments are spins alone, and a site's is that within a sphere whose radius is about 0.4 of its atom's shortest bond.", "A label such as Cl1 counts that element's sites, in the structure's order.", "The crystal's structure is within 0.1 Å of space group P-31c.", "In our tests on five chlorides and bromides, the gap in r²SCAN with a U was up to 1.5 eV too narrow.", "With a U, an order of the d orbitals can distort a crystal far more than it really does."], "caution": "Some of these results are doubtful; see the notes after them.", "values": {"magnetic_order": "antiferromagnetic", "kind_of_order_is_decided_in_this_method": false, "net_moment_μB_per_formula_unit": 0.0, "site_moments_μB": {"Fe": [3.61, -3.61], "Cl1": [0.04, -0.04], "Cl3": [0.03, -0.03]}, "list_of_orders": [{"order": "spins opposed in none of the Fe–Fe pairs at 5.85 Å and 2/3 at 6.28 Å", "energy_meV_per_magnetic_atom": -0.4}, {"order": "the ground state's order (spins opposed in all of the Fe–Fe pairs at 5.85 Å and none at 6.28 Å)", "energy_meV_per_magnetic_atom": -0.4}, {"order": "spins opposed in half of the Fe–Fe pairs at 5.85 Å and 2/3 at 6.28 Å", "energy_meV_per_magnetic_atom": -0.4}, {"order": "spins opposed in all of the Fe–Fe pairs at 5.85 Å and 2/3 at 6.28 Å", "energy_meV_per_magnetic_atom": -0.3}, {"order": "parallel spins", "energy_meV_per_magnetic_atom": 0}]}, "structure": {"cell": {"a": 6.286, "b": 10.877, "c": 11.71, "beta": 90.19}, "sites": [["Fe", "4e", 0, 0.0005, 0.25], ["Zr", "4e", 0, 0.3366, 0.25], ["Cl", "8f", 0.1466, 0.1677, 0.3698], ["Cl", "8f", 0.1738, 0.49, 0.3731], ["Cl", "8f", 0.175, 0.1577, 0.8698]], "relaxed_in": "r²SCAN+U+rVV10 (U = 2.5 eV on Fe)", "starting_structure": "a measured one from the Crystallography Open Database"}, "ground_state": {"method": "r²SCAN+U+rVV10", "program": "dft", "energy_above_hull_meV_per_atom": 0}, "notes_on_the_results": {"notes": ["By their coarse meshes of k-points, the list's energies can be several meV off.", "The lowest orders that were compared lie within 1 meV per magnetic atom of each other, so in this method the crystal would order only below about 10 K, if at all, unless other pairs of spins couple more strongly.", "The crystal's relaxation began in space group P-31c with 16 atoms in the primitive cell, and didn't keep that symmetry.", "The magnetic order is undecided, since the lowest states are too close to rank with confidence. One of them has a net moment of 4.0 μB per formula unit, and the values are for another. Spins are opposed in all of the Fe–Fe pairs at 5.85 Å and in none at 6.28 Å. The spins form alternating (001) layers, 5.9 Å apart.", "This is the lowest state found from ten collinear starts. The list's distances and energies, per Fe, are from rougher runs with fewer k-points, on the structure relaxed from parallel spins. With the full k-points, and relaxed only where that promised a gain, this state lies 0.4 meV per Fe below parallel spins. Relaxing this order promised next to no gain, so its structure is the one to which the parallel start relaxed. The gap depends on the order: in r²SCAN+U+rVV10 and on the same k-points, another state, with a net moment of 4.0 μB per formula unit, has a gap that is 0.06 eV narrower. The list leaves out further states, from −0.2 up.", "The electrons with a U may settle in several states, and this is the lowest that a search found in this cell. The orbitals with a U have less symmetry than the starting structure, and the atoms were free to follow. A run that starts from free atoms' orbitals, with high parallel spins, ends instead in another insulating state. That lies 3 meV per atom above the lowest state that a search of the orbitals finds, with both on a starting guess that a learned potential had relaxed and DFT hadn't."]}}